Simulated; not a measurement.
{"formula": "C4H6CuN6Na2O4", "space_group": "P2/c", "property": "band gap", "method": {"name": "HSE06, without phonons or spin–orbit coupling", "program": "dft", "known_error": "In our tests on nine magnetic oxides of copper, HSE06's gap was always wider than the measured one, by 1.4 eV on average."}, "notes": ["Excitations within a partly filled d shell can absorb light far below this gap.", "Coordinates of k are in the reciprocal axes of the conventional cell.", "The remaining notes are on the crystal's structure and ground state.", "r²SCAN makes azides too stable beside N₂. So an azide can seem stable though the real one would release energy by giving off N₂.", "r²SCAN binds monovalent Cu in oxides too weakly against divalent Cu and the metal, by about 0.1 eV for each Cu atom in our test against measurement. So it makes Cu₂O unstable against CuO and Cu, though the real one is stable.", "r²SCAN+rVV10 can choose the wrong magnetic order, or give one to a crystal that really has none."], "values": {"band_gap_eV": 3.06, "gap_type": "direct", "valence_top_at": "zone-boundary point k = (0.5, 0.5, 0)", "conduction_bottom_at": "zone-boundary point k = (0.5, 0.5, 0)", "least_direct_gap_eV": 3.06, "sizes_of_the_largest_moments_within_atomic_spheres_μB": {"Cu": 0.68}}, "structure": {"cell": {"a": 6.624, "b": 7.781, "c": 11.137, "beta": 121.68}, "sites": [["Na", "4g", 0.2238, 0.1522, 0.1077], ["Cu", "2e", 0, 0.8813, 0.25], ["C", "4g", 0.3034, 0.1349, 0.4163], ["C", "4g", 0.4018, 0.2797, 0.5209], ["O", "4g", 0.1205, 0.0568, 0.4019], ["O", "4g", 0.3954, 0.0936, 0.3473], ["N", "4g", 0.0096, 0.2827, 0.6227], ["N", "4g", 0.1011, 0.4212, 0.6582], ["N", "4g", 0.1891, 0.4452, 0.1871], ["H", "4g", 0.2763, 0.3865, 0.4794], ["H", "4g", 0.4207, 0.2399, 0.6202], ["H", "4g", 0.4286, 0.323, 0.9615]], "relaxed_in": "r²SCAN+rVV10", "starting_structure": "a measured one from the Crystallography Open Database"}, "ground_state": {"method": "r²SCAN+rVV10", "program": "dft", "energy_above_hull_meV_per_atom": 264, "band_gap_eV": 1.38, "magnetic_order": "antiferromagnetic"}, "notes_on_the_results": {"notes": ["The valence bands are as high at Γ, to within 0.01 eV.", "The conduction bands are as low at the zone-boundary point k = (0, 0.5, 0.5), to within 0.01 eV."]}, "run_times": {"this_property": ["HSE06 single point with band energies (46 atoms, 16 k-points, bands at 2 k-points, spin-polarised): 2.8 min on 16 vCPUs (AMD EPYC)."]}}